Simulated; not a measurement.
{"formula": "BiNbO4", "space_group": "P-1", "property": "spin–orbit splittings at the band edges", "method": {"name": "r²SCAN with spin–orbit coupling", "program": "dft", "known_error": "In our tests on 11 semiconductors with no atom heavier than tellurium, r²SCAN's split-off energies were typically 5% under the measured ones (in Carrier and Wei, arXiv:cond-mat/0403409), while its gaps are usually too narrow, and its spin splittings have had only one test against measurement (Sakano et al., arXiv:1205.3005)."}, "notes": ["The bands, and so the gap, were made self-consistent with spin–orbit coupling, with no atom moved.", "The crystal has an inversion, which with time reversal keeps every level twofold, so no band's spins are split.", "Coordinates of k are in the reciprocal axes of the conventional cell.", "The remaining notes are on the crystal's structure and ground state.", "A real form can lie above another if it is made at high pressure or temperature. DFT can also misrank two forms, as r²SCAN puts rutile above anatase, and hcp Co above bcc.", "With spin–orbit coupling a gap in r²SCAN is usually too narrow, so it needn't be nearer the real one than the gap without."], "caution": "The crystal's structure or ground state is in some doubt; see the notes after the results.", "structure": {"cell": {"a": 5.543, "b": 7.651, "c": 7.973, "alpha": 77.78, "beta": 89.75, "gamma": 92.86}, "sites": [["Bi", "2i", 0.2167, 0.1667, 0.1263], ["Bi", "2i", 0.2652, 0.122, 0.6281], ["Nb", "2i", 0.255, 0.6747, 0.1779], ["Nb", "2i", 0.2768, 0.6554, 0.6783], ["O", "2i", 0.0387, 0.8443, 0.6472], ["O", "2i", 0.0625, 0.4534, 0.7177], ["O", "2i", 0.0585, 0.894, 0.1765], ["O", "2i", 0.2009, 0.6705, 0.9515], ["O", "2i", 0.3434, 0.6807, 0.4473], ["O", "2i", 0.421, 0.4481, 0.2285], ["O", "2i", 0.46, 0.17, 0.8612], ["O", "2i", 0.4941, 0.1039, 0.322]], "relaxed_in": "r²SCAN", "starting_structure": "a measured one from the Crystallography Open Database"}, "values": {"r²SCAN_gap_without_the_coupling_eV": 3.05, "r²SCAN_gap_with_the_coupling_eV": 2.94, "valence_top_at": "near k = (−0.01, 0.27, 0.04)", "conduction_bottom_at": "near k = (0.07, 0.47, 0.04)", "valence_spin_splitting_meV": 0, "valence_spin_splitting_coefficient_α_eV_Å": 0, "conduction_spin_splitting_meV": 0, "conduction_spin_splitting_coefficient_α_eV_Å": 0}, "measured": ["Measured: band gap 3.36 eV (powder, diffuse reflectance).", "Measured: optical gap 3.36 eV (at an unstated temperature, by diffuse reflectance, on a polycrystal)."], "ground_state": {"method": "r²SCAN", "program": "dft", "energy_above_hull_meV_per_atom": 8, "magnetic_order": "none"}, "notes_on_the_results": {"notes": ["Without the coupling, the conduction edge at Γ has three levels within 219 meV. With it, the second pair of levels there lies 185 meV higher than the first, and the third 242 meV higher. The closest fit to one threefold level has a split-off energy of 86 meV. That doesn't count as a value, since the fit misses one of the levels by 14 meV.", "Without the coupling, the valence edge isn't a threefold level that lies clear of the other bands, so it gets no split-off energy.", "The remaining notes are on the crystal's structure and ground state.", "The crystal lies 8 meV per atom above another structure of this formula, a measured one (COD 1532718) in space group Pnna.", "Without spin–orbit coupling, a wide gap in r²SCAN of an oxide of Bi is typically within about 10% of the measured edge of absorption."]}, "run_times": {"this_property": ["r²SCAN+SOC single point with band energies (24 atoms, 30 k-points, with a search for the band edges): 24 min on 16 vCPUs (AMD EPYC)."]}}